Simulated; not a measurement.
{"formula": "C2H18MnN2O12S2", "space_group": "P-1", "property": "magnetic ground state among collinear orders", "method": {"name": "r²SCAN+U+rVV10 (U = 1.7 eV on Mn)", "program": "dft", "known_error": "On oxides and halides with a U in our tests, it told rightly whether a magnet has a net moment or is an antiferromagnet in 158 of 184, missed measured ordered moments by 0.3 μB on average, and gave an order to 10 of 11 that really have none. Its competing phases and elements may have used any of our builds. Put on one zero, their energies agreed within 0.13 meV per atom in nine of ten, but about one magnetic run in fifty ended in another state."}, "notes": ["The moments are spins alone, and a site's is that within a sphere whose radius is about 0.4 of its atom's shortest bond.", "In our tests on oxides of divalent Mn or Ni, the gap in r²SCAN with a U was mostly too narrow, by up to 1.8 eV."], "caution": "Some of these results are doubtful; see the notes after them.", "structure": {"cell": {"a": 6.812, "b": 7.032, "c": 7.256, "alpha": 75.01, "beta": 70.68, "gamma": 78.77}, "sites": [["N", "2i", 0.3185, 0.4953, 0.7588], ["H", "2i", 0.0421, 0.7441, 0.3564], ["H", "2i", 0.1667, 0.6167, 0.1968], ["H", "2i", 0.1969, 0.594, 0.7205], ["H", "2i", 0.254, 0.9602, 0.616], ["H", "2i", 0.257, 0.38, 0.8739], ["H", "2i", 0.3642, 0.3352, 0.5391], ["H", "2i", 0.4111, 0.9452, 0.734], ["H", "2i", 0.4037, 0.5663, 0.8083], ["H", "2i", 0.4185, 0.6894, 0.3705], ["Mn", "1a", 0, 0, 0], ["C", "2i", 0.4568, 0.4153, 0.5839], ["S", "2i", 0.2075, 0.2195, 0.2513], ["O", "2i", 0.0006, 0.7376, 0.607], ["O", "2i", 0.0687, 0.7373, 0.2166], ["O", "2i", 0.1779, 0.1823, 0.0689], ["O", "2i", 0.2659, 0.9261, 0.7519], ["O", "2i", 0.3261, 0.3931, 0.1866], ["O", "2i", 0.3258, 0.0439, 0.3449]], "relaxed_in": "r²SCAN+U+rVV10 (U = 1.7 eV on Mn)", "starting_structure": "a measured one from the Crystallography Open Database"}, "values": {"magnetic_order": "ferromagnetic", "kind_of_order_is_decided_in_this_method": false, "net_moment_μB_per_formula_unit": 5.0, "magnetisation_T": 0.19, "site_moments_μB": {"Mn": 4.3}, "list_of_orders": [{"order": "spins opposed in none of the Mn–Mn pairs at 6.81 Å, all at 7.03 Å and all at 7.26 Å", "energy_meV_per_magnetic_atom": -0.1}, {"order": "spins opposed in all of the Mn–Mn pairs at 6.81 Å, all at 7.03 Å and all at 7.26 Å", "energy_meV_per_magnetic_atom": -0.1}, {"order": "spins opposed in none of the Mn–Mn pairs at 6.81 Å, none at 7.03 Å and all at 7.26 Å", "energy_meV_per_magnetic_atom": 0.0}, {"order": "spins opposed in all of the Mn–Mn pairs at 6.81 Å, none at 7.03 Å and all at 7.26 Å", "energy_meV_per_magnetic_atom": 0.0}, {"order": "parallel spins", "energy_meV_per_magnetic_atom": 0}]}, "ground_state": {"method": "r²SCAN+U+rVV10", "program": "dft", "energy_above_hull_meV_per_atom": 47}, "notes_on_the_results": {"notes": ["By their coarse meshes of k-points, the list's energies can be several meV off.", "The lowest orders that were compared lie within 1 meV per magnetic atom of each other, so in this method the crystal would order only below about 10 K, if at all, unless other pairs of spins couple more strongly.", "The magnetic order is undecided, since the lowest states are too close to rank with confidence. One of them has opposed spins and no net moment, and the values are for another.", "No state is clearly lower than this one, of those found from eight collinear starts. The list's distances and energies, per Mn, are from rougher runs with fewer k-points, on the structure relaxed from parallel spins. With the full k-points, and relaxed only where that promised a gain, the best other state lies 0.1 meV per Mn lower. That is so slight that parallel spins are shown by convention. The gap depends on the order: in r²SCAN+U+rVV10 and on the same k-points, another state, with opposed spins and no net moment, has a gap that is 0.09 eV wider. The list leaves out further states, from 0.0 up."]}}